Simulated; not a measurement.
{"material": "amorphous SiO₂/largely crystalline HfO₂ with an oxide layer of 75% V and 25% Ta", "family": "dipole layers between amorphous silica and largely crystalline hafnia", "design": {"dopant": "Ta", "codopant": "V", "share": 75}, "added_cations_1e14_per_cm2": {"Ta": 1.81, "V": 5.44}, "method": "Learned potentials made this structure. NEP89 quenched the two films, and PET-MAD relaxed them, and then, with every mass set to 25 u, melted the middle of the stack at 5000 K, held it at 3200 K for 4.5 ps, cooled it to 1400 K in 9 ps and then to 100 K, and relaxed it. r²SCAN at 500 eV (PAW, Γ point, dipole correction) then relaxed it for up to 12 steps, towards 0.12 eV/Å. Atoms tagged 0 stayed where the potentials put them, and those tagged 2 moved as one body. The undoped stacks' and crystalline oxides' values were calculated beforehand in the DFT code, with the same PAW files. A threshold shift is the vacuum step of a blank, which is the same stack with a layer of HfO₂, less this stack's.", "check_against_measurements": "This method missed its check: for six elements, differences between mean shifts were 0.32 V off, where 0.25 was allowed and predicting no change gives 0.44. That supports a large change's direction, and not its size. The other quantities are unchecked. No measured shift was compared for V.", "limits": "There is no silicon channel, gate metal or fixed charge, and the layer was put at the interface by hand. The potentials have no explicit long-range electrostatics. PET-MAD's energies favour large dipoles more than r²SCAN's do, so it probably exaggerates differences between layers. The slab's free faces can set its gap. The melt's height is fixed by an assumed volume for each oxide, which the added thickness mostly repeats.", "note": "This is one small glass. Its step scatters from glass to glass by 0.6 to 1.2 V, depending on the layer, so only the mean of many is a prediction. A state's shares are as the DFT code divides it among the atoms, and another division would give other shares.", "zero_of_the_shifts": "The blank only adds HfO₂ to HfO₂, which should shift nothing, yet its vacuum step lies 0.26 ± 0.05 V from that of the stack with no layer, for an unknown cause. So the zero of these shifts is unsure by about that much, and those from the blank were mostly more negative than the measured ones.", "threshold_shift_of_all_cells_V": {"mean": -0.383, "standard_error": 0.068, "cells": 124, "mean_from_the_stack_with_no_layer": -0.123}, "r2SCAN": {"vacuum_step_hafnia_less_silica_eV": -0.494, "slab_gap_eV": 1.931, "highest_filled_state_shares": {"O": 0.96, "Si": 0.0, "Hf": 0.04, "V": 0.0, "Ta": 0.0}, "lowest_empty_state_shares": {"O": 0.27, "Si": 0.0, "Hf": 0.03, "V": 0.7, "Ta": 0.0}, "threshold_shift_V": -1.099, "largest_force_left_eV_per_angstrom": 0.115, "dopants": {"Ta": {"effective_coordination_number": 4.64, "oxygen_bond_angstrom": 1.918, "share_of_its_oxygens_on_Si": 0.22, "share_of_its_oxygens_on_Hf": 0.56}, "V": {"effective_coordination_number": 3.82, "oxygen_bond_angstrom": 1.704, "share_of_its_oxygens_on_Si": 0.1, "share_of_its_oxygens_on_Hf": 0.57}}, "Si_O_Si_bridges": 46, "oxygens_on_one_Si": 4, "O_O_bonds": 0}, "structure_from_the_learned_potentials": {"cell_angstrom": [10.5, 10.5, 30.0], "elements": "O O O Si O O Si O O Si Si Si O O Si Si O Si O Si O Si Si Si O O Si O Si O O O Si Si O O Si O O Si O O Si O O O O O O O O O O Si O Si Si O O Si O O O O O O O O Si O O O O O O O Hf Hf Hf Hf Hf Hf O Hf O Hf O O O O Hf O Hf O O O Hf O O Hf O O O O O O Hf Hf O O O O Hf Hf O O O O O O O O O O Hf O O O O O Hf Hf Hf Hf O Hf O Hf O O O O O Hf V V O O O O O O O V O V O O V V O Ta O O Ta O O O O O O O", "tags": "1001000010000011101111011111001000101000010000101111001100011000011101012112222121111112122211222211221111112121212121112122212122112222121212211111111111111111111111111111", "positions_angstrom": [[0.923, 10.301, 12.772], [1.394, 6.51, 7.438], [8.62, 4.161, 5.181], [0.311, 6.52, 10.991], [8.257, 10.079, 8.721], [5.277, 7.773, 5.653], [3.845, 8.242, 6.221], [9.301, 0.424, 6.619], [5.268, 8.066, 10.335], [4.896, 7.31, 8.932], [1.675, 0.043, 8.807], [8.517, 4.153, 8.309], [9.757, 8.275, 7.352], [2.667, 0.768, 7.77], [8.305, 10.082, 10.329], [6.873, 2.331, 11.128], [3.749, 4.157, 11.379], [6.628, 7.547, 6.507], [4.075, 6.005, 9.511], [2.262, 0.263, 11.951], [3.984, 2.066, 9.839], [7.82, 7.993, 13.886], [4.367, 3.67, 6.224], [6.523, 7.76, 11.34], [9.795, 9.941, 10.932], [9.601, 5.642, 11.656], [8.133, 5.102, 11.184], [0.58, 7.803, 11.953], [2.022, 5.938, 6.056], [6.277, 7.185, 8.074], [7.694, 8.651, 10.724], [3.202, 4.806, 6.089], [3.911, 0.792, 6.759], [8.727, 9.536, 7.27], [6.483, 2.674, 9.576], [3.847, 7.892, 7.825], [10.318, 9.202, 12.281], [3.892, 2.138, 5.801], [4.679, 3.568, 7.813], [0.535, 7.675, 8.159], [0.061, 2.708, 6.35], [7.734, 3.599, 11.713], [7.195, 4.681, 5.852], [7.486, 8.92, 6.439], [1.434, 8.998, 8.403], [0.747, 5.16, 5.339], [3.27, 3.683, 16.562], [3.81, 9.864, 5.978], [10.424, 7.087, 9.534], [7.616, 0.883, 11.045], [6.499, 8.222, 12.913], [2.717, 1.83, 12.104], [7.202, 4.192, 7.389], [10.064, 4.243, 6.001], [6.929, 6.182, 11.357], [3.285, 5.613, 10.87], [5.148, 2.332, 8.742], [7.341, 6.294, 5.79], [0.371, 0.977, 8.606], [3.968, 2.566, 11.376], [2.151, 10.465, 10.366], [2.702, 7.331, 5.466], [9.688, 4.899, 7.452], [8.979, 2.593, 8.426], [5.714, 4.137, 5.374], [1.67, 5.654, 10.787], [3.682, 6.628, 12.098], [8.292, 4.983, 9.608], [9.943, 1.676, 7.474], [2.734, 4.701, 14.027], [5.21, 1.019, 7.755], [3.446, 9.977, 12.78], [9.994, 0.833, 24.819], [10.386, 6.762, 17.742], [4.126, 1.377, 17.264], [1.245, 3.227, 22.803], [2.998, 4.644, 23.284], [1.245, 1.981, 24.391], [8.251, 7.226, 24.394], [9.959, 4.602, 17.63], [6.497, 4.645, 23.284], [8.086, 9.833, 16.955], [6.689, 4.886, 21.034], [5.95, 8.656, 19.706], [10.024, 4.712, 21.193], [5.708, 2.181, 16.096], [7.45, 7.586, 20.216], [8.256, 8.475, 22.811], [9.193, 1.945, 14.552], [1.247, 5.754, 23.004], [9.998, 9.89, 23.297], [1.249, 8.476, 22.811], [8.441, 0.63, 20.568], [2.149, 6.564, 19.147], [10.001, 8.522, 24.773], [2.996, 8.524, 24.767], [8.246, 1.979, 24.389], [2.995, 3.276, 24.759], [10.059, 9.993, 21.154], [3.161, 2.787, 18.466], [9.996, 3.275, 24.764], [4.746, 0.506, 23.0], [8.29, 10.1, 18.913], [7.972, 6.362, 13.969], [6.68, 3.353, 14.762], [4.613, 7.189, 20.158], [3.071, 10.16, 17.648], [4.502, 0.914, 20.819], [4.748, 5.758, 22.996], [6.437, 8.581, 17.724], [6.494, 3.275, 24.755], [9.859, 10.467, 16.278], [2.995, 9.892, 23.293], [8.391, 5.963, 20.726], [3.001, 6.081, 24.812], [2.815, 4.84, 21.108], [8.249, 0.502, 23.005], [5.445, 5.326, 13.762], [9.771, 2.666, 17.098], [2.95, 10.165, 21.219], [2.996, 0.836, 24.815], [6.398, 10.289, 21.052], [1.244, 0.504, 23.006], [4.744, 3.232, 22.8], [6.496, 9.893, 23.292], [8.413, 4.889, 18.986], [6.498, 6.082, 24.811], [1.286, 3.883, 18.751], [8.252, 3.226, 22.803], [8.249, 5.755, 23.0], [1.234, 0.285, 20.323], [6.54, 3.725, 19.33], [4.745, 1.982, 24.385], [4.75, 7.228, 24.39], [9.997, 6.08, 24.816], [9.998, 4.642, 23.288], [3.962, 7.174, 14.866], [1.248, 7.227, 24.395], [4.487, 10.154, 19.22], [6.499, 8.524, 24.764], [6.221, 3.562, 17.374], [4.748, 8.48, 22.808], [6.494, 0.835, 24.813], [0.981, 3.443, 20.699], [3.95, 5.963, 13.705], [0.682, 7.515, 19.017], [10.197, 7.241, 20.298], [1.878, 1.077, 18.424], [3.892, 8.261, 17.308], [5.161, 9.523, 15.087], [10.33, 1.838, 20.403], [1.308, 2.285, 15.191], [0.888, 4.808, 16.072], [10.16, 1.638, 15.763], [2.639, 10.165, 15.614], [3.536, 5.879, 19.912], [7.59, 2.24, 19.903], [4.369, 1.503, 14.552], [3.847, 10.424, 14.449], [2.046, 3.842, 15.407], [5.464, 2.218, 11.953], [5.334, 7.945, 16.221], [4.884, 2.47, 19.629], [6.997, 0.798, 16.463], [7.138, 5.1, 15.177], [5.995, 6.164, 16.264], [4.245, 4.777, 18.865], [8.641, 4.975, 16.202], [2.586, 2.074, 20.55], [1.357, 9.189, 18.868], [7.469, 8.474, 15.406], [9.119, 8.822, 13.33]]}, "structure_after_r2SCAN": {"cell_angstrom": [10.5, 10.5, 30.0], "elements": "O O O Si O O Si O O Si Si Si O O Si Si O Si O Si O Si Si Si O O Si O Si O O O Si Si O O Si O O Si O O Si O O O O O O O O O O Si O Si Si O O Si O O O O O O O O Si O O O O O O O Hf Hf Hf Hf Hf Hf O Hf O Hf O O O O Hf O Hf O O O Hf O O Hf O O O O O O Hf Hf O O O O Hf Hf O O O O O O O O O O Hf O O O O O Hf Hf Hf Hf O Hf O Hf O O O O O Hf V V O O O O O O O V O V O O V V O Ta O O Ta O O O O O O O", "tags": "1001000010000011101111011111001000101000010000101111001100011000011101012112222121111112122211222211221111112121212121112122212122112222121212211111111111111111111111111111", "positions_angstrom": [[0.953, 10.35, 12.758], [1.394, 6.51, 7.438], [8.62, 4.161, 5.181], [0.344, 6.54, 11.01], [8.257, 10.079, 8.721], [5.277, 7.773, 5.653], [3.845, 8.242, 6.221], [9.301, 0.424, 6.619], [5.321, 8.068, 10.331], [4.896, 7.31, 8.932], [1.675, 0.043, 8.807], [8.517, 4.153, 8.309], [9.757, 8.275, 7.352], [2.667, 0.768, 7.77], [8.326, 10.08, 10.328], [6.893, 2.328, 11.115], [3.803, 4.185, 11.387], [6.628, 7.547, 6.507], [4.081, 6.022, 9.532], [2.297, 0.313, 11.954], [3.991, 2.083, 9.841], [7.889, 8.084, 13.921], [4.367, 3.67, 6.224], [6.57, 7.762, 11.354], [9.829, 9.969, 10.902], [9.632, 5.647, 11.652], [8.166, 5.1, 11.183], [0.606, 7.842, 11.944], [2.022, 5.938, 6.056], [6.277, 7.185, 8.074], [7.751, 8.637, 10.73], [3.202, 4.806, 6.089], [3.911, 0.792, 6.759], [8.727, 9.536, 7.27], [6.493, 2.666, 9.563], [3.847, 7.892, 7.825], [10.359, 9.249, 12.261], [3.892, 2.138, 5.801], [4.679, 3.568, 7.813], [0.535, 7.675, 8.159], [0.061, 2.708, 6.35], [7.782, 3.585, 11.68], [7.195, 4.681, 5.852], [7.486, 8.92, 6.439], [1.434, 8.998, 8.403], [0.747, 5.16, 5.339], [3.595, 3.88, 16.611], [3.81, 9.864, 5.978], [10.456, 7.072, 9.538], [7.623, 0.872, 11.041], [6.567, 8.243, 12.925], [2.722, 1.887, 12.092], [7.202, 4.192, 7.389], [10.064, 4.243, 6.001], [6.972, 6.183, 11.39], [3.337, 5.649, 10.926], [5.148, 2.332, 8.742], [7.341, 6.294, 5.79], [0.371, 0.977, 8.606], [3.994, 2.596, 11.375], [2.177, 10.478, 10.368], [2.702, 7.331, 5.466], [9.688, 4.899, 7.452], [8.979, 2.593, 8.426], [5.714, 4.137, 5.374], [1.721, 5.696, 10.863], [3.808, 6.657, 12.129], [8.296, 4.997, 9.6], [9.943, 1.676, 7.474], [2.933, 4.758, 14.056], [5.21, 1.019, 7.755], [3.485, 10.095, 12.839], [10.284, 1.087, 24.874], [10.735, 6.973, 17.815], [4.375, 1.583, 17.326], [1.535, 3.48, 22.858], [3.288, 4.897, 23.34], [1.535, 2.235, 24.446], [8.541, 7.479, 24.449], [10.264, 4.844, 17.699], [6.787, 4.898, 23.339], [8.212, 10.035, 16.989], [6.976, 5.094, 21.042], [6.377, 8.981, 19.724], [10.327, 4.963, 21.242], [5.87, 2.395, 16.101], [7.786, 7.806, 20.247], [8.546, 8.729, 22.867], [9.458, 2.244, 14.776], [1.537, 6.008, 23.059], [10.288, 10.144, 23.352], [1.538, 8.729, 22.866], [8.685, 0.91, 20.634], [2.518, 6.833, 19.229], [10.291, 8.776, 24.829], [3.286, 8.778, 24.822], [8.536, 2.232, 24.444], [3.285, 3.53, 24.814], [10.298, 10.255, 21.169], [3.445, 3.017, 18.544], [10.286, 3.528, 24.82], [5.036, 0.759, 23.056], [8.278, 10.317, 18.996], [8.067, 6.477, 14.13], [6.891, 3.486, 14.737], [5.006, 7.442, 20.169], [3.341, 10.375, 17.755], [4.794, 1.164, 20.88], [5.038, 6.012, 23.051], [6.632, 8.773, 17.721], [6.784, 3.529, 24.81], [10.021, 10.675, 16.434], [3.284, 10.146, 23.348], [8.678, 6.172, 20.781], [3.291, 6.335, 24.868], [3.177, 5.121, 21.171], [8.538, 0.756, 23.06], [5.593, 5.432, 13.885], [10.063, 2.86, 17.316], [3.237, 10.436, 21.274], [3.286, 1.089, 24.87], [6.7, 10.588, 21.143], [1.534, 0.757, 23.061], [5.034, 3.486, 22.856], [6.786, 10.147, 23.348], [8.692, 5.15, 19.012], [6.788, 6.336, 24.867], [1.594, 4.136, 18.817], [8.542, 3.48, 22.858], [8.539, 6.009, 23.056], [1.509, 0.54, 20.42], [6.823, 3.994, 19.308], [5.035, 2.235, 24.44], [5.039, 7.482, 24.446], [10.287, 6.334, 24.872], [10.288, 4.895, 23.344], [4.106, 7.302, 14.917], [1.538, 7.48, 24.45], [4.793, 10.385, 19.289], [6.789, 8.778, 24.82], [6.565, 3.866, 17.265], [5.037, 8.734, 22.864], [6.784, 1.089, 24.868], [1.288, 3.702, 20.769], [4.112, 6.071, 13.772], [1.023, 7.732, 19.095], [10.539, 7.458, 20.372], [2.163, 1.313, 18.534], [4.082, 8.48, 17.339], [5.275, 9.685, 15.066], [10.626, 2.113, 20.49], [1.58, 2.424, 15.377], [1.188, 5.016, 16.14], [10.409, 1.843, 15.97], [2.818, 10.388, 15.713], [3.926, 6.142, 19.975], [7.894, 2.517, 19.888], [4.525, 1.681, 14.583], [3.96, 10.609, 14.485], [2.308, 3.989, 15.501], [5.487, 2.23, 11.942], [5.496, 8.127, 16.234], [5.209, 2.685, 19.628], [7.148, 1.003, 16.469], [7.327, 5.172, 15.383], [6.181, 6.37, 16.348], [4.607, 5.009, 18.923], [8.933, 5.112, 16.26], [2.912, 2.355, 20.616], [1.632, 9.431, 18.965], [7.572, 8.697, 15.402], [9.169, 8.903, 13.317]]}, "run_times": ["melt and quench of 2 cells with the learned potential PET-MAD, 64 runs (172 atoms): 4,335 to 5,712 s each on 4 vCPUs (AMD EPYC).", "r²SCAN relaxation, 128 runs (172 atoms): 114 to 1,247 s each on 16 vCPUs (AMD EPYC, Intel Xeon).", "HSE06 single point, 4 runs (172 atoms): 740 to 2,369 s each on 16 vCPUs (AMD EPYC, Intel Xeon)."]}